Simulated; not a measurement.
{"subject": "ZnTe with Br on 3.12% of the Te sites (5.6×10²⁰ cm⁻³)", "series": ["Dopants on 3.12% of the Te sites of ZnTe (5.6×10²⁰ cm⁻³)", "Br on Te in ZnTe"], "host": {"name": "ZnTe", "space_group": "F-43m", "conventional_vectors_ang": {"a": [6.081, 0.0, 0.0], "b": [0.0, 6.081, 0.0], "c": [0.0, 0.0, 6.081]}, "about": "Its lattice was relaxed beforehand in our DFT code, with r²SCAN+rVV10.", "conduction_edge_at": "Γ", "valence_edge_at": "Γ"}, "cell": {"about": "One neutral dopant in a periodic cell with the undoped lattice, so the dopants form an ordered array, all of them substitutional, with no pairs, clusters or compensating defects. It doesn't show whether so much can be dissolved, or how much of it would be active in a real sample. In particular, one neutral dopant can't form a negative DX centre by taking another's electron.", "formula": "Zn32Te31Br", "nearest_dopants_apart_ang": 12.2, "vectors_ang": [[12.163, 0.0, 0.0], [0.0, 12.163, 0.0], [0.0, 0.0, 12.163]]}, "structure": {"method": "r²SCAN in VASP 6.6.1 (our patched build), on a k-mesh of 3×3×3, through Γ, with our own optimiser. PBEsol first relaxed 6 starts with no symmetry in a cell of 64 atoms: the dopant on its site, with its neighbours moved out or in, with a bond broken in either of two ways, and shaken. r²SCAN then relaxed the lowest few there, each with the symmetry that it nearly had, and the best once more with no symmetry and a bond stretched. A form with less symmetry is taken only if it's lower by about 0.03 eV. In r²SCAN, a dopant whose valence differs from the replaced atom's began with a moment, and unless one is given lost it, or was lower without it. A hybrid's own relaxation, which wasn't run, might trap a carrier that this leaves free.", "site": "Te site, beside 4 Zn", "point_group": "-43m", "keeps_the_site's_symmetry": true, "dopant's_move_ang": 0.0, "bonds_ang": ["Zn 2.714", "Zn 2.714", "Zn 2.714", "Zn 2.714"], "the_replaced_atom's_bonds_ang": ["Zn 2.633", "Zn 2.633", "Zn 2.633", "Zn 2.633"], "atoms_near_the_dopant_ang": ["Br 0.000 0.000 0.000", "Zn -1.567 -1.567 -1.567", "Zn -1.567 1.567 1.567", "Zn 1.567 -1.567 1.567", "Zn 1.567 1.567 -1.567"]}, "lattice_strain": {"method": "r²SCAN in VASP 6.6.1 (our patched build): the doped cell's stress, less the undoped cell's and corrected for the plane waves' cutoff and the forces left on its atoms, over the host's stiffness. This is the strain that would free the cell, to first order, averaged over the dopant's orientations. It includes the free carriers' own effect. The bands below are at the undoped lattice, and the gap's further change is the undoped host's under this strain, in r²SCAN.", "known_error": "Against measured lattices, for 17 dopants in Si, Ge, diamond, GaAs, GaSb and two oxides, the median error in the strain over the dopants' density was 0.25 Å³, or 9%, with every sign right, which passed our check. In those oxides, Nb's in SrTiO₃ was 1% too large, and Sn's in In₂O₃ 37% too small. It has no layered host. ", "mean_linear_strain_percent": 0.12, "linear_strain_over_the_dopants'_density_ang3": 2.16, "gap's_further_change_eV": -0.018}, "bands": {"method": "Each method is a self-consistent run in VASP 6.6.1 (our patched build) on the structure above, with a Gaussian smearing of 0.08 eV and no spin–orbit coupling. Our own script unfolds its orbitals by projecting them on the host's Bloch states. A doped cell's band edge is where most of the weight of the host's edge state has gone, so the dopant's own states may lie in the gap beyond it. Where the dopant splits degenerate states, an edge or valley is the mean of those that fold onto one k-point of the cell. Changes are from the same cell with no dopant, and an edge's own shift is against the mean potential at the cores of the host's atoms beyond the dopant's neighbours. A share on an atom is that of the weight within all the atoms' spheres. Carriers count as free where over half of their orbital (or 35%, if that gives a whole number of them) lies on the host's few states nearest the edge, or nearly all on its nearest dozen, and the edge itself holds some. Two filled orbitals that share one such state evenly count as one. The plane waves reach 430 eV, with the PAW files Br_GW, Te_GW and Zn_GW. The undoped host's Fermi surface for that many carriers comes from fine k-meshes of its primitive cell, in the same method, at 0 K, and gives the rigid bands' values. The unfolded band's shift and slope at 2 pairs of k-points then give the values with the dopant, and those with the same carriers in a uniform background in its place. Those points lie away from the array's Bragg planes, on HSE06's surface for the nearest of 0.5, 1, 2 or 3 carriers in the cell. An ordered array also slows an orbital just by mixing in the host's states that it folds nearby, as a random alloy wouldn't. So the slope is divided by that which the same mixture of up to 14 of the nearest would have in the rigid bands. The Fermi level and the edges keep the array's repulsion between those states, except among nearly level ones, whose mean is taken. The optical mass is ne²/ε₀ωp², with ωp unscreened, so a measured plasma edge lies lower by about √ε∞. It has no enhancement by phonons. None of these functionals has the carriers' dynamical screening, which narrows a real doped crystal's gap, and only the hybrid has part of their exchange. The absorption edge is the lowest vertical transition that the carriers don't block, whether or not it's allowed, with no excitons or band tails. The band that holds no carriers is taken to shift as its edge does.", "known_error": "The masses missed our check against measured plasma energies: for 10 pairs of host and dopant, HSE06's median error was 32%, and the meta-GGAs' 19 to 34%. In HSE06, Mo in In₂O₃ got no mass, and counts as a miss. P in Ge was within 1%, Sn in In₂O₃ about 10% too light, C in GaAs 45% too heavy, and Nb in SrTiO₃ 65% too light. Two labs' masses for Al in ZnO themselves differ by a factor of 1.8. The rise of the absorption edge, or of the Fermi level over the valence edge, missed our check: for 10 donors in oxides and GaN, HSE06's was always above the measured one, by a median of 0.24 eV, or 82%, and the meta-GGAs' by 0.23 to 0.29 eV. It had the right order in 39 of the 41 pairs of one lab's samples that differ by over 0.05 eV. The gap's narrowing by carriers missed our check: for Si in β-Ga₂O₃ and Zn in GaAs, HSE06 gave only about 12% of that inferred from measurements, and the meta-GGAs about 5%. In our tests on F in ZnO and Al in Si, a cutoff of 620 eV with finer grids moved the meta-GGAs' change of gap, Fermi level and mass by at most 1%. For Al in 54 atoms of Si, a finer k-mesh moved HSE06's by 3%, 1% and under 1%. The array's shape matters. For 147 dopants in two shapes of cell, scaled to one concentration, r²SCAN's change of gap differed by a median of 0.012 eV (28% of it), and for one in ten by over 0.04 eV, or more than its own size. Between two shapes of cell, for 120 donors and acceptors in r²SCAN, the dopant's effect on the Fermi level differed by a median of 0.006 eV (2% of its depth), and for one in ten by over 0.04 eV (9%). Its effect on the mass differed by under 4% of the mass for nine in ten. ", "HSE06, a screened hybrid": {"k_mesh": "2×2×2, shifted off Γ", "spin": "It was run without spin.", "outcome": "Each dopant gives 1 free electron to the host's conduction band, or 5.6×10²⁰ cm⁻³.", "undoped_gap_eV": 2.286, "gap_change_eV": -0.171, "conduction_edge": {"shift_eV": -0.241, "weight_kept_percent": 74, "on_the_dopant_percent": 3.4, "split_between": [{"shift_eV": -0.241, "weight_percent": 74}, {"shift_eV": 0.2, "weight_percent": 24}]}, "valence_edge": {"shift_eV": -0.071, "weight_kept_percent": 97, "on_the_dopant_percent": 0.6}, "next_valleys": [{"band": "conduction", "at": "L", "from_the_edge_when_undoped_eV": 0.396, "change_eV": 0.193}], "free_electrons": {"with_the_dopant": {"fermi_level_above_the_conduction_edge_eV": 0.777, "fermi_level_above_the_valence_edge_eV": 2.893, "optical_mass_in_electron_masses": 0.249, "unscreened_plasma_energy_eV": 1.76}, "undoped_in_a_uniform_background": {"gap_change_eV": -0.017, "fermi_level_above_the_conduction_edge_eV": 0.612, "absorption_edge's_rise_eV": 0.639, "optical_mass_in_electron_masses": 0.243, "unscreened_plasma_energy_eV": 1.78}, "undoped_with_rigid_bands": {"fermi_level_above_the_conduction_edge_eV": 0.616, "absorption_edge's_rise_eV": 0.661, "optical_mass_in_electron_masses": 0.245, "unscreened_plasma_energy_eV": 1.77, "states_at_the_fermi_level_per_eV_cm3": 3.4e+21}}, "band_at_the_fermi_surface": {"slope_over_the_undoped_band's": 0.98, "at_each_pair_of_k_points": [1.08, 0.92], "with_only_the_seven_nearest_put_down_to_the_array": 0.98, "with_the_array's_own_slowing": 0.98, "weight_kept_percent": 94, "on_the_dopant_percent": 3.4, "mostly_in_its_shell": "s", "on_the_replaced_atom_when_undoped_percent": 1.4}, "notes": ["The dopant's effect on the Fermi level's depth is uncertain, as another method's note shows."]}, "r²SCAN, a meta-GGA": {"k_mesh": "5×5×5, through Γ", "spin": "It was run without spin.", "outcome": "Each dopant gives 1 free electron to the host's conduction band, or 5.6×10²⁰ cm⁻³.", "undoped_gap_eV": 1.862, "gap_change_eV": -0.14, "conduction_edge": {"shift_eV": -0.209, "weight_kept_percent": 75, "on_the_dopant_percent": 3.1, "split_between": [{"shift_eV": -0.209, "weight_percent": 75}, {"shift_eV": 0.185, "weight_percent": 22}]}, "valence_edge": {"shift_eV": -0.069, "weight_kept_percent": 97, "on_the_dopant_percent": 0.6}, "next_valleys": [{"band": "conduction", "at": "L", "from_the_edge_when_undoped_eV": 0.355, "change_eV": 0.169}], "free_electrons": {"with_the_dopant": {"fermi_level_above_the_conduction_edge_eV": 0.717, "fermi_level_above_the_valence_edge_eV": 2.438, "optical_mass_in_electron_masses": 0.254, "unscreened_plasma_energy_eV": 1.74}, "undoped_in_a_uniform_background": {"gap_change_eV": -0.008, "fermi_level_above_the_conduction_edge_eV": 0.576, "absorption_edge's_rise_eV": 0.609, "optical_mass_in_electron_masses": 0.249, "unscreened_plasma_energy_eV": 1.75}, "undoped_with_rigid_bands": {"fermi_level_above_the_conduction_edge_eV": 0.576, "absorption_edge's_rise_eV": 0.617, "optical_mass_in_electron_masses": 0.25, "unscreened_plasma_energy_eV": 1.75, "states_at_the_fermi_level_per_eV_cm3": 3.6e+21}, "rigid_bands'_change_with_spin_orbit_coupling": {"fermi_level's_depth_eV": -0.003, "optical_mass_percent": 1}}, "band_at_the_fermi_surface": {"slope_over_the_undoped_band's": 0.98, "with_only_the_seven_nearest_put_down_to_the_array": 0.98, "with_the_array's_own_slowing": 0.98, "weight_kept_percent": 94, "on_the_dopant_percent": 3.4, "mostly_in_its_shell": "s", "on_the_replaced_atom_when_undoped_percent": 1.4}, "notes": ["The dopant's effect on the Fermi level's depth is uncertain. Against the uniform background it's +0.14 eV by the sampled k-points, but +0.07 eV by the two cells' own k-meshes, of a depth of 0.72 eV."]}, "TASK, a meta-GGA made for band gaps": {"k_mesh": "5×5×5, through Γ", "spin": "It was run without spin.", "outcome": "Each dopant gives 1 free electron to the host's conduction band, or 5.6×10²⁰ cm⁻³.", "undoped_gap_eV": 2.639, "gap_change_eV": -0.17, "conduction_edge": {"shift_eV": -0.247, "weight_kept_percent": 67, "on_the_dopant_percent": 3.5, "split_between": [{"shift_eV": -0.247, "weight_percent": 66}, {"shift_eV": 0.107, "weight_percent": 30}]}, "valence_edge": {"shift_eV": -0.077, "weight_kept_percent": 97, "on_the_dopant_percent": 0.6}, "next_valleys": [{"band": "conduction", "at": "L", "from_the_edge_when_undoped_eV": 0.259, "change_eV": 0.2}], "free_electrons": {"with_the_dopant": {"fermi_level_above_the_conduction_edge_eV": 0.636, "fermi_level_above_the_valence_edge_eV": 3.105, "optical_mass_in_electron_masses": 0.275, "unscreened_plasma_energy_eV": 1.67}, "undoped_in_a_uniform_background": {"gap_change_eV": -0.024, "fermi_level_above_the_conduction_edge_eV": 0.476, "absorption_edge's_rise_eV": 0.494, "optical_mass_in_electron_masses": 0.268, "unscreened_plasma_energy_eV": 1.69}, "undoped_with_rigid_bands": {"fermi_level_above_the_conduction_edge_eV": 0.473, "absorption_edge's_rise_eV": 0.516, "optical_mass_in_electron_masses": 0.269, "unscreened_plasma_energy_eV": 1.69, "states_at_the_fermi_level_per_eV_cm3": 3.8e+21}}, "band_at_the_fermi_surface": {"slope_over_the_undoped_band's": 0.98, "with_only_the_seven_nearest_put_down_to_the_array": 0.98, "with_the_array's_own_slowing": 0.98, "weight_kept_percent": 93, "on_the_dopant_percent": 3.4, "mostly_in_its_shell": "s", "on_the_replaced_atom_when_undoped_percent": 1.4}, "notes": ["The dopant's effect on the Fermi level's depth is uncertain. Against the uniform background it's +0.16 eV by the sampled k-points, but +0.09 eV by the two cells' own k-meshes, of a depth of 0.64 eV."]}, "LAK, a meta-GGA made for gaps and bonding": {"k_mesh": "5×5×5, through Γ", "spin": "It was run without spin.", "outcome": "Each dopant gives 1 free electron to the host's conduction band, or 5.6×10²⁰ cm⁻³.", "undoped_gap_eV": 2.136, "gap_change_eV": -0.178, "conduction_edge": {"shift_eV": -0.245, "weight_kept_percent": 64, "on_the_dopant_percent": 3.7, "split_between": [{"shift_eV": -0.245, "weight_percent": 64}, {"shift_eV": 0.112, "weight_percent": 33}]}, "valence_edge": {"shift_eV": -0.067, "weight_kept_percent": 97, "on_the_dopant_percent": 0.6}, "next_valleys": [{"band": "conduction", "at": "L", "from_the_edge_when_undoped_eV": 0.255, "change_eV": 0.214}], "free_electrons": {"with_the_dopant": {"fermi_level_above_the_conduction_edge_eV": 0.669, "fermi_level_above_the_valence_edge_eV": 2.628, "optical_mass_in_electron_masses": 0.254, "unscreened_plasma_energy_eV": 1.74}, "undoped_in_a_uniform_background": {"gap_change_eV": -0.006, "fermi_level_above_the_conduction_edge_eV": 0.482, "absorption_edge's_rise_eV": 0.511, "optical_mass_in_electron_masses": 0.252, "unscreened_plasma_energy_eV": 1.74}, "undoped_with_rigid_bands": {"fermi_level_above_the_conduction_edge_eV": 0.483, "absorption_edge's_rise_eV": 0.518, "optical_mass_in_electron_masses": 0.253, "unscreened_plasma_energy_eV": 1.74, "states_at_the_fermi_level_per_eV_cm3": 4.2e+21}}, "band_at_the_fermi_surface": {"slope_over_the_undoped_band's": 1.0, "at_each_pair_of_k_points": [1.04, 0.96], "with_only_the_seven_nearest_put_down_to_the_array": 1.0, "with_the_array's_own_slowing": 1.0, "weight_kept_percent": 96, "on_the_dopant_percent": 3.5, "mostly_in_its_shell": "s", "on_the_replaced_atom_when_undoped_percent": 1.4}, "notes": ["The dopant's effect on the Fermi level's depth is uncertain. Against the uniform background it's +0.19 eV by the sampled k-points, but +0.10 eV by the two cells' own k-meshes, of a depth of 0.67 eV."]}}, "run_times": ["PBEsol relaxation of a doped cell in VASP, 6 runs (64 atoms): 232 to 689 s each on 16 vCPUs (AMD EPYC, Intel Xeon).", "r²SCAN relaxation of a doped cell in VASP, 2 runs (64 atoms): 1,181 to 5,434 s each on 32 vCPUs (AMD EPYC, Intel Xeon).", "r²SCAN bands of the doped cell in VASP (64 atoms): 1,089 s on 32 vCPUs (AMD EPYC).", "r²SCAN stress of the doped cell in VASP (64 atoms): 1,481 s on 32 vCPUs (AMD EPYC).", "r²SCAN stress of the undoped cell in VASP (64 atoms): 1,825 s on 32 vCPUs (Intel Xeon).", "r²SCAN bands of the undoped cell in VASP (64 atoms): 1,047 s on 32 vCPUs (Intel Xeon).", "r²SCAN bands of the undoped cell with carriers in a uniform background in VASP (64 atoms): 1,096 s on 32 vCPUs (AMD EPYC).", "TASK bands of the doped cell in VASP (64 atoms): 2,137 s on 32 vCPUs (AMD EPYC).", "TASK bands of the undoped cell in VASP (64 atoms): 1,918 s on 32 vCPUs (AMD EPYC).", "TASK bands of the undoped cell with carriers in a uniform background in VASP (64 atoms): 802 s on 32 vCPUs (AMD EPYC).", "LAK bands of the doped cell in VASP (64 atoms): 1,407 s on 32 vCPUs (AMD EPYC).", "LAK bands of the undoped cell in VASP (64 atoms): 1,054 s on 32 vCPUs (Intel Xeon).", "LAK bands of the undoped cell with carriers in a uniform background in VASP (64 atoms): 1,052 s on 32 vCPUs (AMD EPYC).", "HSE06 bands of the doped cell in VASP (64 atoms): 4,539 s on 32 vCPUs (Intel Xeon).", "HSE06 bands of the undoped cell in VASP (64 atoms): 4,706 s on 32 vCPUs (Intel Xeon).", "HSE06 bands of the undoped cell with carriers in a uniform background in VASP (64 atoms): 4,805 s on 32 vCPUs (Intel Xeon)."]}